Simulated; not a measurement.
{"formula": "(C6H10N2)(ClO4)2", "space_group": "P-1", "property": "orbital make-up of the electronic states", "method": {"name": "r²SCAN+rVV10, with Löwdin's projections of the states", "program": "our DFT code", "known_error": "In our tests on 61 crystals, our DFT code and VASP agreed within 0.05 eV on a centre and 1 point on a share nine times in ten, but another choice of orbitals often changes a share by 10 to 60% of itself, and typically moves a centre by 0.1 eV, or by 0.3 for an early metal's d and 0.7 for a metal's p."}, "notes": ["Our DFT code projects the states on free atoms' orbitals, made orthogonal by Löwdin's method, and our own script averages over energy, so counts and shares are approximate.", "A shell's centre is the mean energy of the middle 80% of its filled states, over all its element's atoms, and its marks are the means around their 10% and 90% points. Its count includes its share of the bonds, so a formally empty shell has one too.", "What a shell has below the lowest energy that is counted, as in the 2s bands of N, O and F, is left out, so its count can be short.", "Energies are from the valence-band top, and states are counted down to −12 eV. A shell may have gaps between its marks, so its centre is a mean and needn't be a level. Weight in a distant band can pull a mark far out, and the centre too.", "The shares of the highest filled and the lowest empty state are means over any states that are degenerate with them. Those within 0.3 eV can differ, since a flatter band nearby can outweigh that state.", "The rest of the states lies in shells that aren't named, such as most elements' outer s, or in no orbital, as between the atoms.", "The remaining notes are on the crystal's structure and ground state.", "In a crystal of molecules, the gap in r²SCAN+rVV10 was typically 35 to 45% narrower than by G₀W₀ in our tests."], "values": {"filled_shells": {"C 2p": {"electrons_per_atom": 2.8, "centre_eV": -4.01, "lower_mark_eV": -8.9, "upper_mark_eV": -0.3}, "H 1s": {"electrons_per_atom": 0.5, "centre_eV": -6.33, "lower_mark_eV": -9.3, "upper_mark_eV": -2.8}, "O 2p": {"electrons_per_atom": 4.7, "centre_eV": -2.95, "lower_mark_eV": -7.7, "upper_mark_eV": -0.6}, "N 2p": {"electrons_per_atom": 3.9, "centre_eV": -7.31, "lower_mark_eV": -9.2, "upper_mark_eV": -4.4}, "Cl 3p": {"electrons_per_atom": 1.4, "centre_eV": -7.45, "lower_mark_eV": -8.2, "upper_mark_eV": -5.7}}, "shares_within_0.3_eV_of_the_valence_band_top_percent": {"C 2p": 81, "O 2p": 16, "H 1s": 1, "N 2p": 1, "the rest": 1}, "shares_within_0.3_eV_of_the_conduction_band_bottom_percent": {"C 2p": 90, "H 1s": 3, "O 2p": 1, "the rest": 6}, "shares_of_the_highest_filled_state_percent": {"C 2p": 81, "O 2p": 14, "H 1s": 2, "N 2p": 2, "the rest": 1}, "shares_of_the_lowest_empty_state_percent": {"C 2p": 89, "H 1s": 3, "Cl 3p": 1, "the rest": 6}}, "structure": {"cell": {"a": 5.017, "b": 7.108, "c": 8.581, "alpha": 104.02, "beta": 102.3, "gamma": 108.97}, "sites": [["C", "2i", 0.1113, 0.2081, 0.1091], ["C", "2i", 0.14, 0.8655, 0.0309], ["C", "2i", 0.2463, 0.0725, 0.1377], ["H", "2i", 0.1993, 0.3695, 0.1942], ["H", "2i", 0.2467, 0.7613, 0.0567], ["H", "2i", 0.3279, 0.7183, 0.7168], ["H", "2i", 0.4138, 0.9606, 0.6991], ["H", "2i", 0.4511, 0.2036, 0.3953], ["O", "2i", 0.1579, 0.8608, 0.4081], ["O", "2i", 0.1644, 0.4835, 0.7783], ["O", "2i", 0.2506, 0.3427, 0.5244], ["O", "2i", 0.3329, 0.2074, 0.7499], ["N", "2i", 0.5064, 0.153, 0.2881], ["Cl", "2i", 0.1466, 0.291, 0.6607]], "relaxed_in": "r²SCAN+rVV10", "starting_structure": "a measured one from the Crystallography Open Database"}, "ground_state": {"method": "r²SCAN+rVV10", "program": "our DFT code", "energy_above_hull_meV_per_atom": 717, "magnetic_order": "none"}, "run_times": {"this_property": ["Our DFT code, r²SCAN+rVV10 single point with density of states (28 atoms, 96 k-points, 819-point k-mesh for the density of states): 48 s on 16 vCPUs (AMD EPYC)."]}}